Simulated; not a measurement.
{"compound": "Zr(C5H15N2Si)3Cl", "formula": "C15H45ClN6Si3Zr", "g_per_mol": 520.5, "ligands_with_charges_guessed_from_their_bond_lengths": {"C5H15N2Si": "CN(C)[N-][Si](C)(C)C, bound by 2 N", "Cl": "[Cl-], bound by 1 Cl"}, "crystal": "The start is a measured structure (at 100 K, Baunemann et al., 2006, doi:10.1039/b512074h; COD 7006580). As it's used here, it's in P2_1/c and is made of molecules, with 4 C15H45ClN6Si3Zr in a primitive cell.", "method": "Plane-wave PAW DFT in VASP 6.6.1, at 520 eV, without spin–orbit coupling. rev-vdW-DF2 relaxed the crystal, with its cell and in its starting symmetry unless a mode at Γ proved clearly unstable, and the free molecule. r²SCAN-D4, r²SCAN+rVV10 and, in all but the dearest crystals, PBE0-D4 are single points on those structures. The compound is taken to stay this crystal and to evaporate whole: melting, other crystal forms, the loss of a ligand and decomposition weren't calculated, so a value doesn't show that it can be sublimed. Each molecule is in a cube that keeps it over 9 Å from its images, with a dipole correction. The crystal's k-mesh is 2×1×1 for its energies, in a primitive cell of 10.2×15.5×17.9 Å, and repeats over at least 10.5 Å for its relaxation. PBE0's exact exchange is cut off at 7 Å in both phases. No larger or smaller molecule was tried in the vapour. Its vibrations weren't calculated, so it has no vapour pressure, and the crystal's stability is untested.", "known_errors": ["In a check against measurements, rev-vdW-DF2 met our marks for enthalpies and temperatures, but missed our mark for changes between like compounds. They're mostly halides, carbonyls, cyclopentadienyls and β-diketonates, with no amide or alkoxide. Some vibrations, single points and gases' shapes were redone after its first scores.", "On 69 measured crystals the enthalpy's mean error was 13% in rev-vdW-DF2, 13% in r²SCAN-D4, 19% in r²SCAN+rVV10 and 11% in PBE0-D4, with biases of +8%, +3%, +17% and +3%. Part of that is the measurements', as two of one compound differ by 13% on average, in the 39 that have several. In rev-vdW-DF2 the change between 92 like pairs was off by 14 kJ/mol (81% of its mean size), with the right sign in 40 of the 53 changes of 10 kJ/mol or more.", "On 29, the kelvins at which a measured pressure is reached were off by 8%, 12%, 8% and 12%, in that order of methods, and the pressures by a mean 1.0, 1.6, 1.0 and 1.7 powers of ten. For the 16 metal-organics, hypothetical packings included, log10 of the calculated pressure over the measured one averaged +1.2, +1.9, +0.1 and +2.4, and 9 M(acac)3's entropies of sublimation were 12 to 20% too high, which r²SCAN+rVV10's high enthalpies offset.", "Hypothetical packings were off by 24% in 25 enthalpies and 15% in 6 temperatures, in rev-vdW-DF2. The worst temperature, ZrBr4's, was off by -44%.", "A second DFT program, our DFT code, repeated 44 early crystals' static energies on the same structures. It differed by a mean 1.5% in r²SCAN+rVV10, but was always lower in rev-vdW-DF2: by 4 to 7% for compounds with carbon, and by up to 18% for halides.", "In small crystals, 680 eV (six tested) or finer grids (five) moved the static energies by 0.6% at most. Another 3 Å on the least vacuum and the mesh's least repeat (eleven) moved them by up to 0.3%, or 2% in SbI3. A larger cell for the vibrations moved six crystals' entropies by up to 1.6%, and their lowest optical modes by up to 7%, but in 39 whose first cell had forces of over 0.04 eV/Å it moved the entropy by up to 6%, and in 17 of those a low mode by 10 to 58%. ", "For a random 30 early molecules of over 35 atoms, a longer search of the gas's shapes, from another seed, gained at most 0.6 kJ/mol (0.3% of the static energy). "], "spin": {"net_unpaired_electrons": "0", "about": "No other spin of the crystal's own molecule was calculated."}, "sublimation": [{"change": "Zr(C5H15N2Si)3Cl, crystal → Zr(C5H15N2Si)3Cl, gas", "static_energy_kJ_per_mol": {"rev-vdW-DF2": 140.8, "r²SCAN-D4": 122.2, "r²SCAN+rVV10": 139.8, "PBE0-D4": 121.7, "range": "19.1 kJ/mol, 15% of their mean size"}, "enthalpy_at_298_K_kJ_per_mol_guessed_as_2RT_less": {"rev-vdW-DF2": 135.9, "r²SCAN-D4": 117.2, "r²SCAN+rVV10": 134.8, "PBE0-D4": 116.7, "range": "19.2 kJ/mol, 15% of their mean size"}}], "parts_of_the_first_static_energy_kJ_per_mol": {"parting_the_rigid_molecules_in_rev-vdW-DF2": 149.7, "their_relaxing_in_the_gas_in_rev-vdW-DF2": -8.8, "the_D4_term_of_r²SCAN-D4": 80.9, "the_D4_term_of_PBE0-D4": 124.0}, "in_rev-vdW-DF2": {"mean_bonds_Å": {"measured": {"Zr–Cl": 2.487, "Zr–N": 2.188}, "relaxed_crystal": {"Zr–Cl": 2.513, "Zr–N": 2.21}, "gas": {"Zr–Cl": 2.474, "Zr–N": 2.218}}, "crystal": {"density_g_per_cm3": 1.226, "short_contacts_between_molecules_Å": {"Cl···H": 2.52, "H···H": 2.15, "C···H": 2.83}, "space_group": "P2_1/c", "hall_symbol": "-P 2ybc", "cell_Å_and_degrees": [17.947, 10.171, 15.526, 90.0, 95.871, 90.0], "fractional_sites": "Zr 0.2530 0.3861 0.4074; Cl 0.2543 0.2500 0.5426; Si 0.2586 0.6318 0.5798; Si 0.0717 0.2158 0.3929; Si 0.4184 0.1757 0.4143; N 0.2617 0.5642 0.4770; N 0.1447 0.3163 0.3669; N 0.3505 0.2902 0.3773; N 0.2204 0.6067 0.3971; N 0.1777 0.3202 0.2861; N 0.3585 0.4125 0.3330; C 0.1423 0.6457 0.4056; C 0.2588 0.7100 0.3520; C 0.1393 0.4079 0.2204; C 0.1899 0.1889 0.2502; C 0.3608 0.3973 0.2389; C 0.4215 0.4934 0.3712; C 0.1672 0.5952 0.6255; C 0.3388 0.5525 0.6481; C 0.2717 0.8157 0.5829; C 0.0409 0.2899 0.4944; C 0.0994 0.0391 0.4169; C 0.9918 0.2141 0.3036; C 0.3634 0.0201 0.4222; C 0.4917 0.1490 0.3369; C 0.4661 0.2237 0.5239; H 0.1407 0.7353 0.4458; H 0.1132 0.5647 0.4348; H 0.1136 0.6672 0.3412; H 0.2561 0.8055 0.3856; H 0.2315 0.7199 0.2854; H 0.3176 0.6827 0.3501; H 0.0845 0.3667 0.1942; H 0.1745 0.4200 0.1668; H 0.1302 0.5034 0.2503; H 0.1356 0.1397 0.2321; H 0.2235 0.1294 0.2990; H 0.2194 0.1977 0.1918; H 0.4147 0.3540 0.2245; H 0.3542 0.4942 0.2075; H 0.3151 0.3328 0.2127; H 0.4756 0.4437 0.3651; H 0.4150 0.5108 0.4400; H 0.4221 0.5883 0.3372; H 0.1221 0.6604 0.5976; H 0.1720 0.6083 0.6965; H 0.1499 0.4931 0.6110; H 0.3916 0.5692 0.6190; H 0.3308 0.4455 0.6533; H 0.3452 0.5948 0.7139; H 0.2288 0.8686 0.5403; H 0.3269 0.8448 0.5641; H 0.2677 0.8518 0.6493; H 0.0890 0.2959 0.5444; H 0.9972 0.2292 0.5201; H 0.0181 0.3897 0.4826; H 0.1481 0.0359 0.4664; H 0.1143 0.9864 0.3590; H 0.0527 0.9852 0.4420; H 0.9740 0.3143 0.2840; H 0.9431 0.1632 0.3262; H 0.0071 0.1613 0.2459; H 0.3150 0.0384 0.4588; H 0.3426 0.9862 0.3567; H 0.3970 0.9403 0.4546; H 0.5255 0.2374 0.3273; H 0.4656 0.1165 0.2730; H 0.5308 0.0712 0.3624; H 0.5091 0.2998 0.5182; H 0.4936 0.1393 0.5585; H 0.4240 0.2632 0.5640"}, "gas": {"Zr(C5H15N2Si)3Cl": {"search": "The learned potential OrbMol-v2 relaxed 40 shaken starts, with any groups turned, and no other isomer tried. DFT relaxed the shape that it has in the crystal's start, and the potential's lowest. They ended within 0.3 kJ/mol.", "ligand_atoms_at_bonding_distance": "Zr has 1 Cl and 6 N", "dipole_D": 7.12, "structure_Å": "Zr -0.104 -0.084 0.115; Cl 1.355 1.090 -1.503; Si 3.126 -1.786 0.527; Si -1.782 -0.683 -3.098; Si -0.192 3.396 1.293; N 1.444 -1.368 0.731; N -1.440 -0.703 -1.386; N -0.491 1.679 1.196; N 0.315 -2.249 0.873; N -2.356 -0.532 -0.290; N -0.526 0.716 2.265; C 0.301 -3.367 -0.086; C 0.102 -2.731 2.247; C -3.066 -1.763 0.094; C -3.298 0.587 -0.463; C -1.818 0.646 2.965; C 0.586 0.841 3.223; C 3.534 -2.351 -1.224; C 4.051 -0.195 0.891; C 3.669 -3.131 1.738; C -3.300 -1.726 -3.524; C -0.256 -1.433 -3.889; C -2.038 1.057 -3.774; C -1.181 4.204 2.686; C 1.631 3.810 1.529; C -0.766 4.065 -0.362; H 1.136 -4.065 0.114; H 0.388 -2.970 -1.105; H -0.645 -3.923 0.004; H 0.857 -3.488 2.527; H -0.901 -3.181 2.325; H 0.175 -1.882 2.934; H -3.544 -1.618 1.076; H -2.343 -2.582 0.157; H -3.843 -2.024 -0.648; H -2.734 1.504 -0.674; H -3.881 0.729 0.461; H -4.002 0.383 -1.291; H -1.968 1.526 3.617; H -1.850 -0.266 3.584; H -2.621 0.611 2.222; H 1.538 0.815 2.676; H 0.559 0.002 3.936; H 0.509 1.786 3.792; H 3.064 -3.316 -1.476; H 4.623 -2.469 -1.355; H 3.183 -1.601 -1.950; H 3.676 0.618 0.249; H 5.129 -0.315 0.696; H 3.929 0.109 1.943; H 3.173 -4.097 1.551; H 3.464 -2.841 2.781; H 4.755 -3.302 1.646; H -3.192 -2.761 -3.161; H -3.430 -1.768 -4.619; H -4.231 -1.313 -3.104; H -0.319 -1.382 -4.988; H -0.135 -2.491 -3.606; H 0.645 -0.885 -3.572; H -2.956 1.528 -3.389; H -2.109 1.044 -4.875; H -1.184 1.695 -3.496; H -2.259 4.002 2.585; H -0.864 3.864 3.686; H -1.042 5.298 2.658; H 2.012 3.493 2.513; H 1.801 4.896 1.443; H 2.231 3.309 0.753; H -0.260 3.534 -1.184; H -0.534 5.138 -0.453; H -1.854 3.943 -0.489"}}}, "run_times": ["r²SCAN single point on a molecule, to choose its spin, in VASP (71 atoms): 66 s on 32 vCPUs (AMD EPYC).", "rev-vdW-DF2 relaxation of a crystal and its cell in VASP (284 atoms): 3,674 s on 32 vCPUs (AMD EPYC).", "single points on a crystal, up to r²SCAN+rVV10, in VASP (284 atoms): 947 s on 32 vCPUs (AMD EPYC).", "single points on a crystal, up to PBE0, in VASP (284 atoms): 3,653 s on 32 vCPUs (AMD EPYC).", "rev-vdW-DF2 single point on a molecule in its crystal's shape, in VASP (71 atoms): 129 s on 32 vCPUs (AMD EPYC).", "a search of a molecule's shapes, with the learned potential OrbMol-v2 (71 atoms): 242 s on 8 vCPUs (AMD EPYC).", "rev-vdW-DF2 relaxation of a molecule in VASP, 2 runs (71 atoms): 416 to 885 s each on 32 vCPUs (AMD EPYC).", "single points on a molecule, up to r²SCAN+rVV10, in VASP (71 atoms): 422 s on 32 vCPUs (AMD EPYC).", "single points on a molecule, up to PBE0, in VASP (71 atoms): 554 s on 32 vCPUs (AMD EPYC)."]}